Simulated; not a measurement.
{"property": "binding of a point defect to a dislocation", "host": "SiC", "host_structure": "4H", "dislocation": "basal 90° Shockley partial", "burgers_vector": "1/3⟨1-100⟩, 1.78 Å long", "line": "⟨11-20⟩", "glide_plane": "(0001)", "core": "C core", "form": "glide set, with the single-period reconstruction, which in r²SCAN lies 0.08 eV/Å above the lowest form found", "defect": "Ta in place of Si", "series": ["Substitutes for Si, and its vacancy, at the basal 90° Shockley partial (C core; single period) in 4H-SiC, by defect", "Ta in place of Si at the dislocations of 4H-SiC, by dislocation"], "definition": "The defect's energy in the perfect crystal less that at its best place found at the core, each over the same cell without it, so that a positive value means attraction. The defect is defined by the atoms added and removed, and may take any shape. The main value has the Fermi level at the middle of each method's own gap, and on each side the charge that HSE06 makes stable there, among those found. The cores' own bands keep their filling.", "cell": "A periodic cell of 896 atoms, 12.3 Å long along the line, has two straight dislocations of opposite sign, joined by a ribbon of single Shockley stacking fault. Each lies 19 Å from the nearest other, and the cell was strained to cancel its mean stress, except along the line. The two cores are chemically unlike. One dislocation takes the defect.", "method": "Plane-wave PAW DFT in our DFT code, at 0 K, with no vibrations or spin–orbit coupling. Every run has a cutoff of 330 eV (the middle of its fade, and below the program's default for many elements) and Gaussian smearing of 0.01 eV. r²SCAN relaxed the structures, at its own lattice. The values in HSE06 and a dielectric-dependent r²SCAN hybrid (15.1% exact exchange, which is 1/ε∞ in r²SCAN) are single points on those. Each supercell's energy follows our DFT code's search for lower electronic states, magnetic ones included. The reference is a perfect supercell of 896 atoms with the same length along the line. Forces are under 0.02 eV/Å, at the k-point (¼, ¼, ¼). Charged cells have Kumagai and Oba's correction, with r²SCAN's static permittivity (a mean of 10.0), and the two cells are aligned by the potential at the atoms farthest from the cores. A charge counts only where our own test finds its carriers bound to the defect, and not spread through the cell or along a core. A carrier that only a hybrid's own relaxation would trap is missed.", "search": "At the core the learned potential PET-MAD made 56 relaxations, from unlike sites and from random leaps. At each charge of the main search another learned potential relaxed 33 starts. DFT relaxed 9 structures: the lowest of those and some sites picked for their strain or bonding, and at other charges its own lowest. The perfect crystal was searched likewise, with 6 in DFT.", "known_errors": "This kind of calculation missed its small check against measurements. In Si, r²SCAN binds neutral O 44% and neutral B 90% more strongly than measured, and neutral Au 53% more weakly, though measurements average over sites. A weaker check of sites, mostly against images of nitride alloys, passed with 9 of 10: in eight cases in GaN, AlN and diamond (four from one experiment) r²SCAN puts the solute on the observed side of the core, as its size alone would, and in GaN it picks the dislocation that gathers more Al, but not the one that gathers more Mg. Binding energies in other hosts, and the charge levels, are unchecked. In 15 repeats, a cell with 1.8 times the atoms changed r²SCAN's binding by 0.025 eV (3%) on average, and by up to 0.08 eV (20%) for a charged dopant in GaAs. In 5, a longer line changed it by 0.016 eV (1%) on average. In 29 random cases, two searches from different seeds, one twice as wide and neither with exchanges of atoms, gave main values within 0.05 eV in 25. For a vacancy and an interstitial in SiC they differed by 0.6 and 0.7 eV (19 and 66%). In 6 cases the energy at some charge differed by over 0.1 eV, so the other charges and the levels are less sure. On 67 bindings in 14 semiconductors, r²SCAN in VASP differed by 0.024 eV (2%) on average, and at most by 0.18 eV (43%), for Cu in InP. That leaves out five in which VASP ended in another spin state, and those in which it gave no value. In 58 tests of r²SCAN, PBEsol and RPBE on small cells, these settings gave forces within 0.5% of those at 600 eV with the default cores.", "charge": {"at_the_core": 0, "in_the_perfect_crystal": 1}, "binding_energy_eV": {"r²SCAN": 1.67, "HSE06": 1.38, "dielectric-dependent r²SCAN hybrid": 1.62}, "agreement": "All find attraction. They span 0.29 eV, or 19% of their mean size.", "by_charge": {"+1": {"r²SCAN at the core": "4 C at 1.96–2.13 Å, 0.0 μB", "r²SCAN in the perfect crystal": "4 C at 2.02–2.03 Å, 0.0 μB", "binding_eV": {"r²SCAN": 1.34, "HSE06": 1.37}}, "0": {"r²SCAN at the core": "5 C at 1.93–2.40 Å, 1.0 μB", "r²SCAN in the perfect crystal": "4 C at 2.03–2.11 Å, 1.0 μB", "binding_eV": {"r²SCAN": 2.54, "HSE06": 2.33}}, "−1": {"r²SCAN at the core": "4 C at 1.88–2.32 Å, 0.0 μB", "r²SCAN in the perfect crystal": "4 C at 2.07–2.19 Å, 2.0 μB, and metastable, as freeing carriers to a band gains 0.10 eV"}}, "charge_levels": {"about": "Transitions between the charges that count, in eV above the perfect crystal's valence edge, so with no shallow, hydrogen-like ones. HSE06 has only the charges that r²SCAN makes stable in or near its gap, at the core or in the crystal. The core's are given only within the window in which the clean core stays neutral, as judged by the clean array's bands and by opening a bond to trap two carriers.", "r²SCAN": {"crystal's_gap": 2.61, "in_the_perfect_crystal": {"+1/0": 2.18}, "window": [0.51, 2.07], "at_the_core": {"+1/0": 0.97, "0/−1": 1.37}, "binding_eV_with_the_Fermi_level_at_the_window's_ends": [1.34, 3.14]}, "HSE06": {"crystal's_gap": 3.14, "in_the_perfect_crystal": {"+1/0": 2.51, "0/−1": 3.13}, "window": [0.51, 2.61], "at_the_core": {"+1/0": 1.56, "0/−1": 1.72}, "binding_eV_with_the_Fermi_level_at_the_window's_ends": [1.37, 3.22]}}, "by_place": {"about": "r²SCAN's binding at each unlike place that it relaxed, with the charge 0 there and in the perfect crystal. It leaves out 1 where the defect didn't hold that charge or the other dislocation changed, which may be lower. The crystal has hexagonal and cubic sites, and the reference is the lower, so a place of the other sort includes their difference.", "columns": ["x from the core's middle (Å)", "y", "the clean site's volume (% over the crystal's)", "nearest atoms", "binding (eV)"], "rows": [[-1.4, 0.6, 2.1, "5 C at 1.93–2.40 Å", 2.54], [1.3, 0.6, 2.7, "5 C at 1.94–2.41 Å", 2.43], [0.4, 3.0, 6.3, "4 C at 2.03–2.13 Å", 1.0], [1.2, -1.9, -5.9, "4 C at 2.02–2.06 Å", -0.07]]}, "structures_in_r²SCAN": {"about": "Of the main states. Atoms are given in Å from the guest, with z along the line, and at the core y normal to (0001). The crystal's nearest neighbours are 1.89 Å apart. A Löwdin charge depends on its basis, and suits only a comparison of the two places.", "clean_core": {"period_ang": 3.08, "in_6.16_ang_of_line": {"rings_of_3_4_5_or_7_atoms": {"5": 2, "7": 6}, "atoms_without_their_four_usual_neighbours": {"C bonded to 1 C and 3 Si": 4}}, "shortest_and_longest_bonds_ang": {"Si–C": [1.82, 1.99], "C–C": [1.72, 1.72]}, "least_and_greatest_bond_angle_deg": [96, 134]}, "at_the_core": {"ang_from_the_core's_middle": 1.5, "side": "away from the extra half-plane (stretched)", "clean_site's_Voronoi_volume_percent_over_the_crystal's": 2.1, "clean_site's_neighbours": {"C": 4}, "electron's_potential_energy_at_the_clean_site_over_the_far_atoms'_eV": -0.12, "nearest_atoms": "5 C at 1.93–2.40 Å", "ang_off_its_site": 0.27, "host_atoms_that_moved_over_0.3_bonds": 1, "Lowdin_charge_e": 1.2, "moment_added_to_the_cell_muB": 1.0, "guest's_Hirshfeld_moment_muB": 0.06, "atoms": ["Ta 0.00 0.00 0.00", "C 0.09 -0.78 1.77", "C -0.01 2.05 0.24", "C 0.77 -0.78 -1.85", "C -2.18 -0.57 0.15", "C 2.26 -0.67 0.45", "Si 0.18 -2.58 -1.38", "Si -0.96 2.61 -1.33", "Si -0.22 0.05 -3.13", "Si 0.08 -2.60 1.81", "Si 1.85 2.58 0.34", "C -0.73 -3.13 0.20", "Si 3.09 0.02 -1.04", "Si -0.47 0.08 3.24", "Si -2.97 0.12 -1.38", "Si -0.98 2.63 1.78"]}, "in_the_perfect_crystal": {"nearest_atoms": "4 C at 2.02–2.03 Å", "ang_off_its_site": 0.06, "host_atoms_that_moved_over_0.3_bonds": 0, "Lowdin_charge_e": 1.27, "moment_added_to_the_cell_muB": 0.0, "charge_correction_eV": 0.08, "atoms": ["Ta 0.00 0.00 0.00", "C 0.97 -0.61 1.66", "C 0.97 -0.61 -1.66", "C -1.92 -0.61 0.00", "C 0.00 2.03 0.00", "C 0.00 -3.05 0.00", "Si 0.91 -2.50 1.57", "Si 0.91 -2.50 -1.57", "Si -1.82 -2.50 0.00", "Si 0.00 0.07 3.13", "Si 0.00 0.07 -3.13", "Si -2.71 0.07 1.57", "Si -2.71 0.07 -1.57", "Si 2.72 0.07 -1.56", "Si 2.72 0.07 1.56", "Si -0.90 2.60 1.56", "Si -0.90 2.60 -1.56", "Si 1.81 2.60 0.00"]}}, "run_times": ["r²SCAN relaxation of the host alone in the dipole's cell, with a search for lower electronic states, in our DFT code (896 atoms): 529 s on 32 vCPUs (AMD EPYC).", "a search of a defect's sites and shapes, with the learned potential PET-MAD, 2 runs (896 atoms): 259 to 266 s each on 16 vCPUs (AMD EPYC).", "r²SCAN relaxation of the defect in the dipole's cell, with a search for lower electronic states, in our DFT code, 9 runs (896 atoms): 60 to 97 s each on one H100.", "relaxations with a learned potential, and not DFT, 6 runs (896 atoms): 7 to 10 s each on one shared H100.", "r²SCAN relaxation of the host after the guest has left, in the dipole's cell, with a search for lower electronic states, in our DFT code, 2 runs (896 atoms): 34 to 35 s each on one H100.", "HSE06 single point of the defect in the dipole's cell, with a search for lower electronic states, in our DFT code, 3 runs (896 atoms): 86 to 93 s each on one H100.", "HSE06 single point of the host alone in the dipole's cell, with a search for lower electronic states, in our DFT code (896 atoms): 61 s on one H200.", "r²SCAN relaxation of carriers that the clean core traps, in the dipole's cell, with a search for lower electronic states, in our DFT code, 2 runs (896 atoms): 3,020 to 3,118 s each on 32 vCPUs (AMD EPYC).", "dielectric-dependent r²SCAN hybrid single point of the defect in the dipole's cell, with a search for lower electronic states, in our DFT code (896 atoms): 117 s on one H100.", "dielectric-dependent r²SCAN hybrid single point of the host alone in the dipole's cell, with a search for lower electronic states, in our DFT code (896 atoms): 83 s on one H100.", "r²SCAN relaxation of the host alone in the perfect supercell, with a search for lower electronic states, in our DFT code (896 atoms): 455 s on 32 vCPUs (AMD EPYC).", "r²SCAN relaxation of the defect in the perfect supercell, with a search for lower electronic states, in our DFT code, 6 runs (896 atoms): 40 to 279 s each on one H100.", "HSE06 single point of the defect in the perfect supercell, with a search for lower electronic states, in our DFT code, 3 runs (896 atoms): 68 to 144 s each on one H100.", "HSE06 single point of the host alone in the perfect supercell, with a search for lower electronic states, in our DFT code (896 atoms): 61 s on one H200.", "dielectric-dependent r²SCAN hybrid single point of the defect in the perfect supercell, with a search for lower electronic states, in our DFT code (896 atoms): 91 s on one H100.", "dielectric-dependent r²SCAN hybrid single point of the host alone in the perfect supercell, with a search for lower electronic states, in our DFT code (896 atoms): 88 s on one H100."]}